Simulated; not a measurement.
{"material": "Hf0.5Zr0.5O2 with Al on 6.25% of the cation sites and compensating vacancies on 1.56% of the O sites, as a (111) film at +1% biaxial strain", "series": ["Hf0.5Zr0.5O2 with 2 Al on cation sites and 1 anion vacancy, in a cell of 32 formula units, as a (111) film: the strain changes", "Fluorite oxides with 2 Al on cation sites and 1 anion vacancy, in a cell of 32 formula units, as a (111) film at +1% strain: the host changes", "Hf0.5Zr0.5O2 with 2 X on cation sites and 1 anion vacancy, in a cell of 32 formula units, as a (111) film at +1% strain: the element X changes"], "method": "Plane-wave PAW DFT in our DFT code, with static nuclei, in a neutral periodic cell of 32 formula units, Hf15Zr15Al2O63. Structures were searched with the learned potential PET-MAD, which also proposed the steps, and relaxed on r²SCAN+rVV10's forces at the k-point (¼, ¼, ¼). Values in r²SCAN, PBEsol and LDA are each relaxed again in that functional, on its own lattice, and HSE06's are single points on the r²SCAN+rVV10 structures. Energies, gaps and charges are taken on four k-points that include Γ, after a search for lower electronic states, which also tries spin in the main method, and in the others if the gap is narrow. A gap is between the last filled and the first empty level there, a defect's included. The smooth cutoff is centred at 570 eV, or 510 eV in HSE06. The film is a bulk cell with no surfaces, whose plane is held at this strain from the same composition's stress-free polar phase (positive is tensile). It can stretch and shear out of that plane. The polar phase's long axis is a, its polar and spacer layers alternate along b, and its polar axis is c. Space groups are those of the pure oxides. Each phase was tested for a plateau by relaxing its atoms further, towards 0.001 eV/Å, and then its cell if they moved, and any fall of over 0.5 meV per formula unit was kept. The cations are in one fixed quasi-random arrangement. Coordinations are Hoppe's effective ones, with their weighted bond lengths. PET-MAD tried each compensating vacancy or guest anion on each site in turn, separately in each stress-free phase. The search for the tetragonal phase leans against forms in which Hf and Zr lose their eighth bond, and of two searches for a sevenfold phase, one that keeps it whole is preferred to one that half collapses. Each rival phase is clamped to the same plane, in the lowest of the orientations that fit it best. The polar phase has the film's named orientation, and is listed again in its own lowest one, which is the fair match for its rivals. Lattices are in the first one's axes. The orientations that are tried follow the pure phase's shape and symmetry, so with dopants or vacancies an untried one can lie lower. For the monoclinic phase, a second search over more orientations found a form that is 8.3 meV per formula unit lower in r²SCAN+rVV10. Each other functional tried both forms, and has its lower one, which is the second search's in PBEsol and LDA. For the other phases the other methods keep the main one's orientations, which needn't be their lowest, as the functionals differ in how far they favour a denser one. A phase that wasn't found may last in an orientation that fits less well. Two cells' levels are lined up by the mean electrostatic potential at their O atoms. There is no vibrational, surface or interface energy.", "known_errors": ["The checks against measurements give mean differences, for r²SCAN+rVV10 unless another method is named. Our marks were set beforehand. A value's is in brackets, and changes between compositions or stresses have to be within 50% of their size, with 80% going the right way.", "The polar phase's lattice constants, against measured ones of HfO2 with Ce, Y or Zr and of ZrO2: 0.6% off on 16 values (mark 1%). This met our marks.", "The HSE06 gap, against a film of Hf0.5Zr0.5O2: 6% too high on 1 value (mark 10%). This met our marks.", "The tetragonal phase's energy over the monoclinic's at 0 K, against the heats of that change in hot HfO2 and ZrO2: 28% too high on 2 values (mark 30%); the change is 98% off. This missed our marks.", "Whether the dopants with which one lab found a high remanent polarisation (Y, La, Sr, Ba, Nd, Sm and Er) favour polar over monoclinic HfO2, at 6.25%, more than those with a low one (Al, Ga, In, Mg, Co and Ni): 42 of 42 pairs go the right way. This met our marks. The order within either group wasn't tested.", "Which way HfO2's phases move with more Y, Sr, Ba, Mg or Ce, against experiment: 5 of 6 go the right way. This met our marks. The wrong one is Mg's.", "Other dopants weren't checked, nor the effects of vacancies or strain.", "VASP's r²SCAN+rVV10 differs by 6% on 23 energies (of 36 meV per formula unit on average).", "In undoped crystals, on 33 energies (of 47 meV per formula unit on average), the differences from the RPA are 6% for r²SCAN+rVV10, 33% for r²SCAN, 13% for PBEsol, 35% for LDA and 50% for HSE06.", "A doped cell's stress-free phases are searched twice, the second time harder. So a lower form may remain.", "Another quasi-random arrangement of the dopants changed 84 energies between phases by 24% on average, and 28 meV per formula unit at most."], "doubts": ["Some of these results are doubtful; see the notes after them."], "energy_over_the_polar_phase_meV_per_formula_unit": {"monoclinic (P2₁/c)": {"r²SCAN+rVV10": 38.6, "r²SCAN": 28.1, "PBEsol": 29.6, "LDA": 35.5, "HSE06": 20.1, "methods_agree_on_the_sign": "yes"}, "antipolar orthorhombic (Pbca)": {"r²SCAN+rVV10": 0.3, "r²SCAN": 5.6, "PBEsol": 1.5, "LDA": -1.5, "HSE06": 8.8, "methods_agree_on_the_sign": "too close to tell"}, "tetragonal (P4₂/nmc)": {"methods_agree_on_the_sign": "yes"}, "best-oriented polar": {"r²SCAN+rVV10": 0.0, "r²SCAN": 0.0, "PBEsol": 0.0, "LDA": 0.0, "HSE06": 0.0, "methods_agree_on_the_sign": "too close to tell"}}, "lowest_of_these": {"r²SCAN+rVV10": "polar or best-oriented polar or antipolar (within 2 meV)", "r²SCAN": "polar or best-oriented polar (within 2 meV)", "PBEsol": "polar or best-oriented polar or antipolar (within 2 meV)", "LDA": "antipolar or polar or best-oriented polar (within 2 meV)", "HSE06": "polar or best-oriented polar (within 2 meV)"}, "changes": {"from": "Hf0.5Zr0.5O2 with Al on 6.25% of the cation sites and compensating vacancies on 1.56% of the O sites, as a (111) film at 0% biaxial strain", "the antipolar orthorhombic (Pbca) phase's energy over that of the polar phase in the film's named orientation, in meV per formula unit": {"r²SCAN+rVV10": 1.8, "r²SCAN": 2.3, "PBEsol": 2.0, "LDA": 1.3, "HSE06": 1.7, "methods_agree_on_the_sign": "too close to tell"}, "the tetragonal (P4₂/nmc) phase's energy over that of the polar phase in the film's named orientation, in meV per formula unit": {"r²SCAN+rVV10": -0.5, "r²SCAN": 0.0, "PBEsol": -0.4, "LDA": 0.6, "methods_agree_on_the_sign": "too close to tell", "note": "In the other case the tetragonal cell has lost many of its eighth bonds."}, "the best-oriented polar phase's energy over that of the polar phase in the film's named orientation, in meV per formula unit": {"r²SCAN+rVV10": 0.0, "r²SCAN": 0.0, "PBEsol": 0.0, "LDA": 0.0, "HSE06": 0.0, "methods_agree_on_the_sign": "too close to tell"}, "the polar phase's gap, in eV": {"r²SCAN+rVV10": -0.07, "r²SCAN": -0.06, "PBEsol": -0.06, "LDA": -0.08, "HSE06": -0.08, "methods_agree_on_the_sign": "yes"}, "the polar phase's last filled and first empty levels, in eV": {"HSE06": [-0.01, -0.09]}}, "phases": {"polar orthorhombic (Pca2₁)": {"search": "PET-MAD relaxed 17 starts, of which 17 kept this phase, and r²SCAN+rVV10 refined 1.", "r²SCAN+rVV10": {"a_b_c_A": [5.269, 5.033, 5.06], "angles_deg": [90.9, 90.7, 90.7], "volume_per_cation_site_A3": 33.53, "by_element": {"Al": {"coordination": 5.1, "bond_A": 1.913, "bader_charge_e": 2.59}, "Hf": {"coordination": 6.5, "bond_A": 2.128, "bader_charge_e": 2.73}, "Zr": {"coordination": 6.5, "bond_A": 2.138, "bader_charge_e": 2.69}, "O": {"coordination": 3.3, "bond_A": 2.117, "bader_charge_e": -1.37}}, "mean_anion_shifts_from_fluorite_A": {"tetragonal_along_a": 0.361, "polar_along_c": 0.23, "antipolar_along_c": 0.249}, "mean_stress_in_the_plane_GPa": 2.7, "rms_shift_from_the_pure_phase_A": 0.16}, "r²SCAN": {"a_b_c_A": [5.29, 5.043, 5.073], "angles_deg": [90.9, 90.7, 90.7]}, "PBEsol": {"a_b_c_A": [5.258, 5.027, 5.052], "angles_deg": [90.9, 90.8, 90.7]}, "LDA": {"a_b_c_A": [5.205, 4.991, 5.01], "angles_deg": [90.9, 90.8, 90.7]}, "gap_eV": {"r²SCAN+rVV10": 3.98, "r²SCAN": 4.01, "PBEsol": 3.54, "LDA": 3.54, "HSE06": 5.1}, "lowest_sites_found": [{"what": "anion vacancy", "bonded_sites": ["Al", "Zr", "Zr"], "nearest_dopant_A": 2.1}]}, "monoclinic (P2₁/c)": {"search": "PET-MAD relaxed 38 starts, of which 33 kept this phase, and r²SCAN+rVV10 refined 10.", "r²SCAN+rVV10": {"a_b_c_A": [5.082, 5.257, 4.927], "angles_deg": [89.8, 94.5, 90.3], "volume_per_cation_site_A3": 32.8, "by_element": {"Al": {"coordination": 5.5, "bond_A": 1.952, "bader_charge_e": 2.59}, "Hf": {"coordination": 6.6, "bond_A": 2.116, "bader_charge_e": 2.71}, "Zr": {"coordination": 6.6, "bond_A": 2.126, "bader_charge_e": 2.68}, "O": {"coordination": 3.3, "bond_A": 2.106, "bader_charge_e": -1.36}}, "mean_stress_in_the_plane_GPa": -5.2}, "r²SCAN": {"a_b_c_A": [5.057, 5.395, 5.203], "angles_deg": [85.7, 91.9, 89.3]}, "PBEsol": {"a_b_c_A": [5.075, 5.256, 4.917], "angles_deg": [89.8, 94.5, 90.2]}, "LDA": {"a_b_c_A": [5.021, 5.219, 4.878], "angles_deg": [89.8, 94.6, 90.2]}, "gap_eV": {"r²SCAN+rVV10": 4.27, "r²SCAN": 4.55, "PBEsol": 3.79, "LDA": 3.76, "HSE06": 5.53}, "last_filled_and_first_empty_levels'_shifts_from_the_polar_phase_eV": {"HSE06": [-0.09, 0.34]}, "lowest_sites_found": [{"what": "anion vacancy", "bonded_sites": ["Al", "Hf", "Zr"], "nearest_dopant_A": 2.0}]}, "antipolar orthorhombic (Pbca)": {"search": "PET-MAD relaxed 22 starts, of which 22 kept this phase, and r²SCAN+rVV10 refined 4.", "r²SCAN+rVV10": {"a_b_c_A": [5.238, 5.016, 5.074], "angles_deg": [90.9, 90.9, 91.2], "volume_per_cation_site_A3": 33.31, "by_element": {"Al": {"coordination": 4.8, "bond_A": 1.906, "bader_charge_e": 2.59}, "Hf": {"coordination": 6.8, "bond_A": 2.137, "bader_charge_e": 2.73}, "Zr": {"coordination": 6.6, "bond_A": 2.146, "bader_charge_e": 2.68}, "O": {"coordination": 3.3, "bond_A": 2.122, "bader_charge_e": -1.37}}, "mean_stress_in_the_plane_GPa": 3.6}, "r²SCAN": {"a_b_c_A": [5.249, 5.031, 5.088], "angles_deg": [90.9, 91.0, 91.3]}, "PBEsol": {"a_b_c_A": [5.23, 5.011, 5.068], "angles_deg": [90.9, 90.9, 91.2]}, "LDA": {"a_b_c_A": [5.188, 4.97, 5.025], "angles_deg": [91.0, 90.8, 91.1]}, "gap_eV": {"r²SCAN+rVV10": 4.24, "r²SCAN": 4.27, "PBEsol": 3.74, "LDA": 3.72, "HSE06": 5.39}, "last_filled_and_first_empty_levels'_shifts_from_the_polar_phase_eV": {"HSE06": [-0.01, 0.27]}, "lowest_sites_found": [{"what": "anion vacancy", "bonded_sites": ["Al", "Zr", "Zr"], "nearest_dopant_A": 2.1}]}, "tetragonal (P4₂/nmc)": {"search": "PET-MAD relaxed 19 starts, of which 19 kept this phase, and r²SCAN+rVV10 refined 4.", "r²SCAN+rVV10": {"a_b_c_A": [5.206, 5.056, 5.057], "angles_deg": [90.7, 91.5, 91.1], "volume_per_cation_site_A3": 33.25, "by_element": {"Al": {"coordination": 4.2, "bond_A": 1.846, "bader_charge_e": 2.58}, "Hf": {"coordination": 6.1, "bond_A": 2.106, "bader_charge_e": 2.72}, "Zr": {"coordination": 6.6, "bond_A": 2.151, "bader_charge_e": 2.7}, "O": {"coordination": 3.1, "bond_A": 2.103, "bader_charge_e": -1.37}}, "mean_stress_in_the_plane_GPa": 0.6, "rms_shift_from_the_pure_phase_A": 0.24, "share_of_Hf_and_Zr_with_eight_bonds_of_those_that_vacancies_allow": 0.57}, "r²SCAN": {"a_b_c_A": [5.224, 5.067, 5.071], "angles_deg": [90.7, 91.5, 91.2]}, "PBEsol": {"a_b_c_A": [5.191, 5.051, 5.051], "angles_deg": [90.7, 91.5, 91.2]}, "LDA": {"a_b_c_A": [5.138, 5.012, 5.013], "angles_deg": [90.6, 91.5, 91.2]}, "gap_eV": {"r²SCAN+rVV10": 4.56, "r²SCAN": 4.58, "PBEsol": 4.06, "LDA": 4.08, "HSE06": 5.69}, "last_filled_and_first_empty_levels'_shifts_from_the_polar_phase_eV": {"HSE06": [-0.09, 0.5]}, "lowest_sites_found": [{"what": "anion vacancy", "bonded_sites": ["Al", "Hf", "Hf", "Hf"], "nearest_dopant_A": 2.4}]}, "best-oriented polar": {"search": "PET-MAD relaxed 22 starts, of which 22 kept this phase, and r²SCAN+rVV10 refined 3.", "r²SCAN+rVV10": {"a_b_c_A": [5.269, 5.032, 5.06], "angles_deg": [90.9, 90.7, 90.7], "volume_per_cation_site_A3": 33.53, "by_element": {"Al": {"coordination": 5.1, "bond_A": 1.914, "bader_charge_e": 2.59}, "Hf": {"coordination": 6.5, "bond_A": 2.128, "bader_charge_e": 2.73}, "Zr": {"coordination": 6.5, "bond_A": 2.138, "bader_charge_e": 2.69}, "O": {"coordination": 3.3, "bond_A": 2.117, "bader_charge_e": -1.37}}, "mean_stress_in_the_plane_GPa": 2.7}, "r²SCAN": {"a_b_c_A": [5.29, 5.043, 5.073], "angles_deg": [90.9, 90.7, 90.7]}, "PBEsol": {"a_b_c_A": [5.258, 5.027, 5.052], "angles_deg": [90.9, 90.8, 90.7]}, "LDA": {"a_b_c_A": [5.205, 4.991, 5.01], "angles_deg": [90.9, 90.8, 90.7]}, "gap_eV": {"r²SCAN+rVV10": 3.98, "r²SCAN": 4.01, "PBEsol": 3.54, "LDA": 3.54, "HSE06": 5.1}, "last_filled_and_first_empty_levels'_shifts_from_the_polar_phase_eV": {"HSE06": [0.0, 0.0]}}, "non-polar orthorhombic (Pbcn)": {"not_found": "It wasn't found without stress, so it wasn't tried as a film."}}, "r²SCAN+rVV10_structure_of_the_polar_phase": {"cell_A": [[10.538, -0.074, -0.086], [-0.047, 10.065, -0.086], [-0.047, -0.074, 10.119]], "fractional_positions": {"Al": "0.0056 0.0058 0.0125; 0.2180 0.4935 0.2696", "Hf": "0.0144 0.0090 0.4996; 0.9838 0.2335 0.7589; 0.0120 0.5053 0.5022; 0.9961 0.7478 0.2524; 0.2648 0.2432 0.4974; 0.2616 0.7326 0.4873; 0.4845 0.2502 0.2518; 0.4814 0.2475 0.7521; 0.5268 0.5108 0.9944; 0.5144 0.5085 0.4951; 0.4899 0.7427 0.2519; 0.7290 0.0085 0.7479; 0.7633 0.2423 0.9974; 0.7666 0.2410 0.4988; 0.7732 0.7496 0.9990", "Zr": "0.9867 0.2383 0.2453; 0.0230 0.5087 0.0059; 0.9832 0.7480 0.7517; 0.2338 0.0072 0.2444; 0.2398 0.0123 0.7411; 0.2638 0.2536 0.0145; 0.2316 0.5074 0.7440; 0.2752 0.7227 0.0142; 0.5091 0.0105 0.9972; 0.5140 0.0097 0.4953; 0.4786 0.7422 0.7439; 0.7347 0.0088 0.2430; 0.7409 0.5061 0.2493; 0.7364 0.5101 0.7452; 0.7639 0.7427 0.4966", "O": "0.1341 0.1409 0.1263; 0.1148 0.1386 0.3772; 0.1368 0.1465 0.6285; 0.0978 0.0922 0.8811; 0.0737 0.4031 0.1809; 0.1806 0.4061 0.4289; 0.0633 0.4052 0.6791; 0.1809 0.4040 0.9187; 0.1604 0.6201 0.1378; 0.1103 0.6323 0.3746; 0.1335 0.6425 0.6241; 0.1205 0.6568 0.8833; 0.0818 0.8934 0.1358; 0.1703 0.8939 0.4052; 0.0720 0.9061 0.6703; 0.3869 0.1149 0.1270; 0.3631 0.1042 0.3753; 0.3842 0.1079 0.6257; 0.3518 0.1180 0.8772; 0.3166 0.3566 0.1879; 0.4331 0.3367 0.4323; 0.3171 0.3430 0.6752; 0.4342 0.3448 0.9306; 0.4124 0.6235 0.1097; 0.3552 0.5974 0.3572; 0.3820 0.6069 0.6143; 0.3694 0.6026 0.8691; 0.3269 0.8470 0.1734; 0.4277 0.8367 0.4251; 0.3126 0.8426 0.6636; 0.3964 0.8601 0.9096; 0.6360 0.1449 0.1221; 0.6147 0.1447 0.3718; 0.6348 0.1445 0.6234; 0.6036 0.1416 0.8732; 0.5713 0.4091 0.1740; 0.6812 0.4076 0.4286; 0.5650 0.4114 0.6769; 0.6877 0.4093 0.9227; 0.6544 0.6408 0.1224; 0.6136 0.6398 0.3719; 0.6323 0.6441 0.6208; 0.6161 0.6502 0.8722; 0.5698 0.9047 0.1681; 0.6770 0.9062 0.4207; 0.5630 0.9086 0.6735; 0.6748 0.9077 0.9247; 0.8900 0.0992 0.1117; 0.8649 0.1046 0.3712; 0.8863 0.1049 0.6213; 0.8463 0.1218 0.8634; 0.8213 0.3389 0.1749; 0.9294 0.3402 0.4247; 0.8198 0.3409 0.6769; 0.9386 0.3389 0.9332; 0.9023 0.6141 0.1272; 0.8659 0.6081 0.3759; 0.8835 0.6080 0.6248; 0.8679 0.6126 0.8770; 0.8263 0.8439 0.1782; 0.9300 0.8444 0.4233; 0.8164 0.8440 0.6750; 0.9346 0.8623 0.9230"}}, "notes_on_the_results": {"doubts": ["The cell that is listed as tetragonal is so only on average. It has distorted with the cell's own period, and only 57% of the Hf and Zr that could have eight bonds keep them. An undistorted tetragonal phase would lie higher."]}, "run_times": ["one phase's search with PET-MAD, and its r²SCAN+rVV10 relaxations in our DFT code, 5 runs (95 atoms): 831 to 2,025 s each on 4 vCPUs (AMD EPYC).", "one phase's search with PET-MAD, and its r²SCAN+rVV10 relaxations in our DFT code, 5 runs (95 atoms): 923 to 1,705 s each on 8 vCPUs (AMD EPYC).", "tighter r²SCAN+rVV10 relaxations of the phases in our DFT code, 7 runs (95 atoms): 45 to 172 s each on 8 vCPUs (AMD EPYC, Intel Xeon).", "one phase's r²SCAN+rVV10 relaxations in our DFT code as a clamped film, with starts and steps from PET-MAD, 6 runs (95 atoms): 144 to 1,437 s each on 8 vCPUs (AMD EPYC).", "r²SCAN+rVV10 single points in our DFT code, with a search for lower electronic states and Bader charges (95 atoms): 1,460 s on 8 vCPUs (AMD EPYC).", "the phases, bands and saddle relaxed again in r²SCAN, in our DFT code, with steps from PET-MAD, 2 runs (95 atoms): 133 to 3,371 s each on 8 vCPUs (Intel Xeon).", "tighter r²SCAN relaxations of the phases in our DFT code, 2 runs (95 atoms): 69 to 495 s each on 8 vCPUs (AMD EPYC 9755, Intel Xeon).", "r²SCAN single points in our DFT code, with a search for lower electronic states (95 atoms): 2,037 s on 8 vCPUs (Intel Xeon).", "the phases, bands and saddle relaxed again in PBEsol, in our DFT code, with steps from PET-MAD, 2 runs (95 atoms): 65 to 1,452 s each on 8 vCPUs (AMD EPYC).", "tighter PBEsol relaxations of the phases in our DFT code, 2 runs (95 atoms): 39 to 303 s each on 8 vCPUs (AMD EPYC).", "PBEsol single points in our DFT code, with a search for lower electronic states (95 atoms): 245 s on 8 vCPUs (AMD EPYC 9755).", "the phases, bands and saddle relaxed again in LDA, in our DFT code, with steps from PET-MAD, 2 runs (95 atoms): 58 to 4,685 s each on 8 vCPUs (AMD EPYC, Intel Xeon).", "tighter LDA relaxations of the phases in our DFT code, 2 runs (95 atoms): 56 to 122 s each on 8 vCPUs (AMD EPYC, AMD EPYC 9755).", "LDA single points in our DFT code, with a search for lower electronic states (95 atoms): 218 s on 8 vCPUs (AMD EPYC 9755).", "HSE06 single points in our DFT code, with a search for lower electronic states (95 atoms): 2,799 s on 16 vCPUs (AMD EPYC).", "HSE06 single points in our DFT code, with a search for lower electronic states, 2 runs (95 atoms): 74 s each on one H100.", "r²SCAN+rVV10 single points in our DFT code, with a search for lower electronic states (95 atoms): 136 s on 8 vCPUs (AMD EPYC)."]}